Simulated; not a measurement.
{"formula": "TiNb5C4", "space_group": "C2/m", "property": "surface energy and work function", "of": {"face": "(0 0 1)", "terminations": ["Nb, with Nb at 1.06 Å and C at 1.52 Å beneath it as cut", "Nb, with C at 0.46 Å and Nb at 1.02 Å beneath it as cut"]}, "method": {"name": "r²SCAN on a slab", "program": "dft", "known_error": "In our r²SCAN tests, work functions were 0.2 eV too low on average and up to 0.7 (37 faces of 16 crystals), and five elements' mean surface energies within 21% of measurement; compounds' are untested."}, "notes": ["The surface stress is rough: in our test on one face of a metal, it went from 0.8 to 1.9 N/m with the mesh and the thickness.", "The cut breaks 37.6 Nb–Nb (3.12 to 3.24 Å), 9.4 Nb–C (2.21 Å) and 4.7 Ti–Nb (3.12 Å) bonds per nm², for the two new faces together.", "The slab's two sides differ, so its energy and stress are their means, and any pair of numbers is in the order of the terminations.", "The slab is bare and stoichiometric. A learned potential (PET-OMat) chose its cut and starting positions, from which r²SCAN relaxed it, with its middle held. A reconstruction may have been missed, and no other thickness was tried."], "structure": {"cell": {"a": 13.643, "b": 3.117, "c": 6.23, "beta": 103.93}, "sites": [["Ti", "2a", 0, 0, 0], ["Nb", "2c", 0, 0, 0.5], ["Nb", "4i", 0.3346, 0, 0.6752], ["Nb", "4i", 0.3356, 0, 0.1557], ["C", "4i", 0.1654, 0, 0.0855], ["C", "4i", 0.497, 0, 0.7507]], "relaxed_in": "r²SCAN", "starting_structure": "a calculated one from the Alexandria database", "slab": {"atoms": 30, "thickness_A": 18.1, "surface_cell": {"a": 3.12, "b": 7.0, "gamma": 77.1}}}, "values": {"mean_surface_energy_J_per_m2": 2.89, "work_function_eV": [3.65, 3.9], "mean_tensile_surface_stress_averaged_over_directions_N_per_m": 1.3, "outer_atoms_move_out_from_slab_middle_A": [{"Nb": -0.17}, {"Nb": -0.06}]}, "ground_state": {"method": "r²SCAN", "program": "dft", "energy_above_hull_meV_per_atom": 46, "magnetic_order": "none"}, "notes_on_the_results": {"notes": ["Another cut of this face gives 2.76 J/m²."]}, "run_times": {"this_property": ["The learned potential PET-OMat, first guess at the structure, which DFT may not use (10 atoms): 10 s on 4 vCPUs (AMD EPYC).", "The learned potential PET-OMat, screening and relaxations of candidate slabs, 3 runs (at most 112 atoms): from 82 s (1 face) to 3.1 min (17 faces) on 16 vCPUs, summing to 6.0 min.", "r²SCAN relaxation in a fixed cell (20 atoms, 72 k-points, cell with vacuum, 5 steps): 2.1 min on 4 vCPUs (AMD EPYC 7R43).", "r²SCAN single point, 2 runs (20 atoms): 3 s (162 k-points, cell with vacuum) and 5 s (792 k-points) on one H100 GPU.", "r²SCAN single point (10 atoms, 1,620 k-points): 83 s on 4 vCPUs (Intel Xeon Platinum 8488C).", "r²SCAN relaxation in a fixed cell, 3 runs (cell with vacuum): from 76 s (30 atoms, 72 k-points, 6 steps) to 2.6 min (60 atoms, 30 k-points, 8 steps) on 16 vCPUs (AMD EPYC), summing to 5.6 min.", "r²SCAN single point, 5 runs: from 34 s (10 atoms, 1,584 k-points) to 2.1 min (60 atoms, 72 k-points, cell with vacuum) on 16 vCPUs (AMD EPYC), summing to 6.3 min.", "Together these used 5.0 vCPU-hours and 8 s of an H100.", "These runs were for 4 cuts of its faces together."]}}